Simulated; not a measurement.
{"formula": "Ca3(SeO4)(TeO3)2", "space_group": "P2_1", "property": "lattice thermal conductivity", "of": {"temperature_K": 300}, "method": {"name": "the phonons' Boltzmann equation with three-phonon, four-phonon and isotope scattering, and wave-like tunnelling between branches, on forces from r²SCAN", "program": "The DFT code, phono3py 4.13 and FourPhonon 1.3, with our own scripts for the force constants", "known_error": "In our test of r²SCAN near 300 K on 7 crystals with such strongly damped phonons, it was typically a factor of 1.4 from the measured value, and mostly too low."}, "notes": ["The crystal is taken as perfectly ordered, and any mixing of its elements on one kind of site, as in a solid solution, would usually lower the conductivity, and greatly if their masses differ widely.", "The conductivity is a mean over directions, for the perfect lattice as it is at 0 K, whether or not that survives to this temperature.", "The force constants were fitted to the forces in 142 randomly displaced supercells, with Born charges found by perturbation theory with r²SCAN.", "The strongest bonds set the cubic forces' share, which says little of a loosely held atom.", "The carriers' medians are weighted by the heat that each mode carries, and that of the free path needn't be the product of the other two. These medians follow whichever modes still carry the heat, so more scattering can raise them.", "The carriers' speed along a direction is only its part that way, and the figures that name no direction are of the mean.", "Branches are counted from the lowest at each wavevector.", "The phonons' mesh has 225 wavevectors, and a listed mode's share of the heat is that of all its equivalent wavevectors together. The modes nearest Γ also stand for the longer waves that the mesh misses, so their shares, and those of the lowest frequencies, depend on the mesh. The four-phonon rates are sampled at random, so the lifetime and share of a mode that is scattered mostly that way can be far off.", "Tunnelling between branches is in the conductivity, and is left out of the shares of the heat and of the medians.", "An element's sites are numbered in the order in which the structure lists them.", "Wavevectors q are in the reciprocal axes of the conventional cell.", "The values leave out spin–orbit coupling.", "The remaining notes are on the crystal's structure and ground state.", "The gap in r²SCAN is typically 20 to 30% too narrow, by our tests."], "caution": "Some of these results are doubtful; see the notes after them.", "structure": {"cell": {"a": 8.39, "b": 5.62, "c": 11.168, "beta": 108.38}, "sites": [["Ca", "2a", 0.0094, 0, 0.1328], ["Ca", "2a", 0.0405, 0.4331, 0.3934], ["Ca", "2a", 0.3239, 0.4759, 0.1996], ["Te", "2a", 0.2649, 0.9856, 0.952], ["Te", "2a", 0.2945, 0.9595, 0.4346], ["Se", "2a", 0.3498, 0.4757, 0.7196], ["O", "2a", 0.0863, 0.8832, 0.8157], ["O", "2a", 0.123, 0.063, 0.4944], ["O", "2a", 0.1607, 0.2282, 0.0181], ["O", "2a", 0.1787, 0.7299, 0.3176], ["O", "2a", 0.2134, 0.3708, 0.7843], ["O", "2a", 0.2139, 0.753, 0.0541], ["O", "2a", 0.252, 0.5935, 0.5806], ["O", "2a", 0.2411, 0.2015, 0.3126], ["O", "2a", 0.4662, 0.6826, 0.8113], ["O", "2a", 0.4688, 0.2561, 0.6997]], "relaxed_in": "r²SCAN", "starting_structure": "a calculated one from the Open Quantum Materials Database"}, "values": {"conductivity_W_per_m_K": 0.88, "conductivity_by_axis_W_per_m_K": {"a": 0.56, "b": 1.1, "c": 0.96}, "principal_conductivities_W_per_m_K": [0.54, 0.96, 1.1], "isotopically_pure_conductivity_W_per_m_K": 0.88, "conductivity_in_100_nm_grains_W_per_m_K": 0.83, "conductivity_by_axis_within_one_100_nm_grain_W_per_m_K": {"a": 0.53, "b": 1.1, "c": 0.88}, "frequency_below_which_heat_is_carried_in_100_nm_grains_cm-1": {"50%": 40, "90%": 248}, "percent_of_heat_by_the_lowest_three_branches_in_100_nm_grains": 67, "lattice_thermal_diffusivity_mm2_per_s": 0.43, "isochoric_heat_capacity_MJ_per_m3_K": 2.06, "heat_carriers": {"median_free_path_nm": 7.0, "median_speed_km_per_s": 2.2, "median_lifetime_ps": 2.9, "percent_of_heat_capacity_that_carries_half_the_heat": 0.5}, "heat_carriers_along_the_best_direction": {"median_speed_km_per_s": 1.7, "median_lifetime_ps": 2.1, "percent_of_heat_capacity_that_carries_half_the_heat": 0.49}, "heat_carriers_along_the_worst_direction": {"median_speed_km_per_s": 1.3, "median_lifetime_ps": 3.2, "percent_of_heat_capacity_that_carries_half_the_heat": 0.17}, "frequency_below_which_heat_is_carried_cm-1": {"50%": 38, "90%": 220}, "percent_of_heat_by_frequency_cm-1": {"0 to 50": 66, "50 to 100": 17, "100 to 150": 4, "150 to 200": 2, "200 to 250": 2, "250 to 300": 2, "300 to 350": 1, "350 to 400": 1, "over 400": 4}, "percent_of_heat_by_branch": {"1": 16, "2": 35, "3": 19, "4": 3, "5": 2, "6": 1, "7 to 96": 23}, "modes_that_carry_the_most_heat": [{"branch": 2, "at": "q = (0, 1/9, 1/5)", "equivalent_wavevectors": 4, "frequency_cm-1": 26, "speed_km_per_s": 2.7, "lifetime_ps": 15, "percent_of_heat": 5.5}, {"branch": 3, "at": "q = (0, 1/9, 0)", "equivalent_wavevectors": 2, "frequency_cm-1": 34, "speed_km_per_s": 4.7, "lifetime_ps": 7.5, "percent_of_heat": 4.8}, {"branch": 2, "at": "q = (0, 0, 1/5)", "equivalent_wavevectors": 2, "frequency_cm-1": 17, "speed_km_per_s": 2.8, "lifetime_ps": 19, "percent_of_heat": 3.7}, {"branch": 2, "at": "q = (0, 1/9, 0)", "equivalent_wavevectors": 2, "frequency_cm-1": 18, "speed_km_per_s": 2.7, "lifetime_ps": 17, "percent_of_heat": 3.5}, {"branch": 2, "at": "q = (1/5, 1/9, −1/5)", "equivalent_wavevectors": 4, "frequency_cm-1": 30, "speed_km_per_s": 2.5, "lifetime_ps": 9.7, "percent_of_heat": 3.4}, {"branch": 2, "at": "q = (1/5, 1/9, 0)", "equivalent_wavevectors": 4, "frequency_cm-1": 26, "speed_km_per_s": 2.3, "lifetime_ps": 9.8, "percent_of_heat": 2.9}, {"branch": 1, "at": "q = (0, 0, 1/5)", "equivalent_wavevectors": 2, "frequency_cm-1": 15, "speed_km_per_s": 2.5, "lifetime_ps": 16, "percent_of_heat": 2.7}, {"branch": 3, "at": "q = (0, 0, 1/5)", "equivalent_wavevectors": 2, "frequency_cm-1": 30, "speed_km_per_s": 4.6, "lifetime_ps": 4.6, "percent_of_heat": 2.6}], "heat_capacity_weighted_anharmonic_linewidth_percent_of_frequency": 6.3, "that_linewidth_without_four_phonon_scattering_percent": 4.2, "cubic_forces_at_classical_thermal_displacements_percent_of_harmonic": 16, "four_phonon_percent_of_heat_carrying_phonons_scattering": 34, "tunnelling_percent_of_conductivity": 51}, "ground_state": {"method": "r²SCAN", "program": "dft", "energy_above_hull_meV_per_atom": 21, "magnetic_order": "none"}, "notes_on_the_results": {"notes": ["The direction of the lowest principal value lies 5° from the normal to b and c.", "The conductivity would be 35% higher without four-phonon scattering, and unchanged in the relaxation-time approximation.", "Our own correction for the longest sound waves, which phono3py's mesh samples poorly, gives 8% of the conductivity.", "The grains' walls are taken to scatter every phonon. The conductivity in grains includes 0.45 W/(m K) of tunnelling, which was calculated again with the walls' scattering added to the modes' widths. The values by axis within one grain include tunnelling.", "Tunnelling isn't calculated again for the mean values without four-phonon scattering and with one isotope of each element, but is held at 0.45 W/(m K).", "By the fitted force constants, the lowest optical mode at Γ is 60 cm⁻¹, with 46% of its kinetic energy on O (15% on O5), 23% on Te (15% on Te1), 19% on Ca and 12% on Se; and the lowest mode of the waves that double the cell, at q = (1/2, 0, 1/2), is 24 cm⁻¹, with 41% of its kinetic energy on O (13% on O7), 37% on Te (19% on Te1 and 18% on Te2) and 16% on Ca. Under 40 cm⁻¹ the fit can be off by tens of cm⁻¹, and can hide a weak instability. A mode can be low because its atoms are heavy, so these shares needn't show which atom is held most loosely.", "At 300 K its phonons are strongly damped. Heat then also shifts their frequencies, which is left out, and can change the value by a third or more.", "The widths and the four-phonon share may be too high, and the conductivity too low, since the crystal has stiff bonds, with phonons up to 901 cm⁻¹, and where such bonds swing, as in a molecular ion, this method can overstate four-phonon scattering.", "A separate calculation of its harmonic spectrum, by frozen waves, found no imaginary mode at its own wavevectors."]}, "run_times": {"this_property": ["Drawing of randomly displaced supercells: 6 s on 4 vCPUs (AMD EPYC).", "r²SCAN single point, 146 runs: from 6 s (96 atoms, 2 k-points) to 51 s (160 atoms, 4 k-points) on 16 vCPUs, summing to 40 min.", "r²SCAN DFPT permittivity and Born charges with their ground state (32 atoms, 24 k-points, further k-points of its own for the field's response): 21 s on 16 vCPUs (AMD EPYC).", "phono3py and FourPhonon, phonon Boltzmann transport with three-phonon scattering and randomly sampled four-phonon processes, after a fit of force constants to given forces (32 atoms, 225 three-phonon q-points): 66 min on 32 vCPUs (AMD EPYC).", "Together these used 46 vCPU-hours."]}}